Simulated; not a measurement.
{"formula": "Cd(HF)(AsF6)2", "space_group": "P2_1/c", "property": "doping limits", "method": {"name": "r²SCAN supercells of the charged native defects, at one k-point, corrected for their size, and set against HSE06's band edges", "program": "VASP 6.6.1, with our DFT code for the band edges and the permittivity, and pydefect 0.10.1 for the correction", "known_error": "Where two crystals' limits differed by 0.75 eV or more, the one with the lower value had reached the higher measured carrier density in 26 of 26 p-type pairs, mostly against three oxides, and 36 of 47 n-type ones, and in wide gaps the limits can be too hopeful by 0.7 eV or more."}, "notes": ["A limit is the Fermi level at which the first of these native defects costs nothing, and says nothing of whether a dopant dissolves or is shallow. The growth may be as rich in F as the element is at 0 K, and isn't limited by the hot gas.", "Aligned by the mean electrostatic potential, HSE06's valence-band top lies 1.16 eV below r²SCAN's, and its conduction-band bottom 0.47 eV above r²SCAN's, whose gap is 5.35 eV with the supercell's settings. HSE06 can make a gap this wide too narrow, and both limits too hopeful. In our tests the limits were up to 0.7 eV too hopeful in main-group oxides and nitrides, and the gaps fell shortest in salts, while those of titanates and a tantalate were about right. The chemical potentials are bounded by the crystal's competing phases, calculated in our DFT code with r²SCAN at 0 K, and by H₂ at 1000 K and 1 bar, with free energies from CODATA and the NIST-JANAF tables. Any lower form of its own formula is ignored.", "The remaining notes are on the crystal's structure and ground state.", "The gap of a halide in r²SCAN is typically 25 to 35% too narrow, by our tests."], "structure": {"cell": {"a": 9.411, "b": 9.345, "c": 10.562, "beta": 104.02}, "sites": [["Cd", "4e", 0.2571, 0.1718, 0.0111], ["As", "4e", 0.0036, 0.6252, 0.2986], ["As", "4e", 0.4919, 0.6667, 0.6766], ["H", "4e", 0.1876, 0.036, 0.5941], ["F", "4e", 0.0476, 0.2249, 0.0756], ["F", "4e", 0.0487, 0.5252, 0.176], ["F", "4e", 0.1054, 0.2588, 0.8166], ["F", "4e", 0.1063, 0.5118, 0.4203], ["F", "4e", 0.1485, 0.0214, 0.2054], ["F", "4e", 0.1502, 0.7341, 0.3126], ["F", "4e", 0.2402, 0.0773, 0.5381], ["F", "4e", 0.3452, 0.723, 0.1569], ["F", "4e", 0.3497, 0.0654, 0.8178], ["F", "4e", 0.3896, 0.5407, 0.5676], ["F", "4e", 0.3954, 0.2069, 0.2201], ["F", "4e", 0.4582, 0.5799, 0.807], ["F", "4e", 0.4621, 0.253, 0.9587]], "relaxed_in": "r²SCAN", "starting_structure": "a measured one from the Crystallography Open Database"}, "values": {"host_band_gap_eV": 6.99, "p_type_limit_above_valence_band_eV": null, "n_type_limit_below_conduction_band_eV": null, "growth_for_these_limits": "the best for each doping"}, "ground_state": {"method": "r²SCAN", "program": "our DFT code", "energy_above_hull_meV_per_atom": 0, "magnetic_order": "none"}, "notes_on_the_results": {"notes": ["The limits are from vacancies of Cd, As, H and F; the vacancy of a whole AsF₆ ion; interstitial Cd, As, H and F; the antisites F on Cd, F on H, F on As, Cd on F, As on F, As on Cd, As on H, Cd on As, H on Cd and H on As. Of the sites of F, only three were calculated. Net charges are in brackets, with any spin. With its electrons paired, each is taken at its usual charges, or, if it has none, at growing charges of both signs, up to one that is too great for it, and beyond 4 only as far as its ions' full charges lead. Unpaired electrons are tried where one of those states has a level for them. A listed state needn't be the defect's stable one anywhere in the gap, and at a high charge may include carriers that the host traps beside it. No molecular ion was calculated as an interstitial. The supercell has 68 atoms, and its images lie 9.3 Å apart. There, at one mean-value k-point, away from Γ, VASP relaxed 138 defect structures with PBEsol, and then, with r²SCAN, each defect's best at each charge that it held. A relaxation stops, often at its first step in the second functional, once it is predicted to gain under 4 meV more in the first or 8 meV in the second, and that gain is counted. One that runs out of steps may have up to 50 meV left. The size correction (after Kumagai and Oba) uses a static permittivity taken as 4.4 to 8.2 by axis. In our DFT code's perturbation theory with r²SCAN a polar vibration is too near zero in frequency to fix the permittivity, and that vibration is taken as real and very soft.", "p-type limit: not settled, since the whole cell rearranged around one form of the F vacancy (+), F on Cd (+), F on Cd (3+), F on As (2+) and As on Cd (3+), which might pin first. The structures that did settle put it at 1.04 eV or more, counted from the valence-band top into the gap. With the Fermi level at that value, interstitial H (+) costs nothing. This is with chemical potentials, counted from the elements at 0 K, of −8.37 eV for Cd, −13.30 eV for As, −3.41 eV for H and 0.00 eV for F, in equilibrium with F₂, solid Cd(AsF₆)₂ (structure by analogy) and solid AsF₅ from the Materials Project. The limit depends on how stable solid Cd(AsF₆)₂ really is, for which only a predicted structure was used.", "In that growth, with the Fermi level at the valence-band top, the formation energies, in the order in which the donors would pin it, are −1.04 eV for interstitial H (+), −1.87 eV for interstitial Cd (2+), −0.71 eV for interstitial F (+), −0.60 eV for the F vacancy (+), −0.52 eV for the AsF₆ vacancy (+), 2.98 eV for interstitial As (3+), 3.63 eV for As on H (2+), 6.32 eV for interstitial As (2+, spin 1/2), 3.65 eV for As on Cd (+), 4.01 eV for interstitial Cd (+, spin 1/2), 5.77 eV for Cd on F (+) and 7.41 eV for As on H (+, spin 1/2). For interstitial As (5+), a lower form of interstitial As (3+), F on As (4+), a lower form of Cd on F (+), Cd on F (3+), Cd on F (2+), As on F (2+), As on F (4+), As on F (6+), As on H (4+) and a lower form of As on H (2+) there is only a rough estimate from PBEsol, by which each would pin the Fermi level later. Interstitial H (+) has 2 F at 1.12 to 1.18 Å.", "n-type limit: not settled, since a calculation gave no energy for the F vacancy (−), the As vacancy (5−) and H on As (4−) and the whole cell rearranged around one form of interstitial F (−), which might pin first. The structures that did settle put it at 1.40 eV or more, counted from the conduction-band bottom into the gap. With the Fermi level at that value, the Cd vacancy (2−) and H on Cd (−) cost nothing. This is with chemical potentials, counted from the elements at 0 K, of −2.91 eV for Cd, −2.30 eV for As, −1.10 eV for H and −2.29 eV for F, in equilibrium with solid CdF₂ from the Materials Project and solid Cd(AsF₃)(AsF₆)₂ (structure by analogy). The limit depends on how stable solid Cd(AsF₃)(AsF₆)₂ really is, for which only a predicted structure was used.", "In that growth, with the Fermi level at the conduction-band bottom, the formation energies, in the order in which the acceptors would pin it, are −2.80 eV for the Cd vacancy (2−), −1.40 eV for H on Cd (−), −0.90 eV for interstitial H (−), −0.75 eV for the H vacancy (−), −0.67 eV for interstitial F (−), 0.19 eV for F on Cd (2−, spin 1/2), 2.96 eV for the Cd vacancy (−, spin 1/2) and 3.88 eV for F on Cd (−). For F on Cd (3−), F on H (2−), F on H (4−), F on As (2−), F on As (4−), F on As (6−), Cd on F (−), Cd on F (3−), Cd on As (3−), Cd on As (2−), As on F (2−) and As on F (4−) there is only a rough estimate from PBEsol, by which each would pin the Fermi level later. Around the Cd vacancy (2−), its 8 nearest F (at first 2.26 to 2.60 Å away) move by up to 0.5 Å outwards and 0.2 Å inwards.", "F on H (2+) and F on H (+) are left out, since each doesn't hold that charge here, and takes electrons from the valence band or from distant atoms. Whether a defect holds a charge was tested only in PBEsol or r²SCAN, so a state that is left out might be held with the Fermi level between r²SCAN's band edge and HSE06's. One of the runs for each of F on As (2+), F on As (4+), As on F (6+), F on As (2−), F on As (4−) and F on As (6−) gave no usable energy, so a cheaper form may have been missed. A hole or an electron in a wide orbital that is made of a band's own states is taken to move with that band's edge from r²SCAN to HSE06. The formation energies above include that change, which is 0.47 eV for interstitial Cd (+, spin 1/2) and 1.16 eV for the Cd vacancy (−, spin 1/2)."]}, "run_times": {"this_property": ["Our DFT code, r²SCAN single point (68 atoms, 12 k-points): 10 s on 16 vCPUs (AMD EPYC).", "Our DFT code, HSE06 single point with band energies (68 atoms, 6 k-points, bands at 1 k-point): 4.4 min on 32 vCPUs (Intel Xeon).", "Our DFT code, r²SCAN single point with band energies (68 atoms, 3×3×3 k-mesh, bands at 4 k-points): 13 s on 16 vCPUs (AMD EPYC).", "Our DFT code, r²SCAN DFPT Γ-point phonons, permittivity and Born charges with their ground state (68 atoms, 12 k-points, further k-points of its own for the field's response): 5.4 min on 16 vCPUs (AMD EPYC).", "pydefect, finite-size charge corrections, 146 runs: 2 to 5 s each on 4 vCPUs (AMD EPYC), summing to 9.9 min.", "Our DFT code, r²SCAN DFPT permittivity and Born charges with their ground state (68 atoms, 12 k-points, further k-points of its own for the field's response): 3.1 min on 16 vCPUs (Intel Xeon).", "Our DFT code, RPA@r²SCAN dielectric matrix at one q-point with its ground state (68 atoms, 1 k-point, 3,760 empty bands, 100 eV screening cutoff): 2.9 min on 16 vCPUs (AMD EPYC).", "Our DFT code, DD-RSH-CAM single point (68 atoms, 6 k-points): 5.7 min on 32 vCPUs (Intel Xeon).", "Our DFT code, DD-RSH-CAM's screened stand-in single point with band energies (68 atoms, 6 k-points, bands at 1 k-point): 6.5 min on 32 vCPUs (Intel Xeon).", "Its runs, timed or not, include those on the perfect crystal, and any on an element, but not those behind its hull of competing phases."]}}